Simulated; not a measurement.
{"formula": "ZnP2", "space_group": "P4_32_12", "property": "Seebeck coefficient against doping and temperature", "of": {"carriers": "electrons"}, "method": {"name": "Boltzmann equation at a constant relaxation time, on r²SCAN's bands with spin–orbit coupling", "program": "The DFT code and BoltzTraP2 26.3.1", "known_error": "In our only tests with gaps over 1 eV in r²SCAN, on three oxides and TiCoSb, whose gaps reach 2.2 eV, it fell short of all 14 measured coefficients, typically by a third. Our checks add no k-points between the lines that a note describes, so a value can occasionally be off by several times what they show, above all where many bands cross near an edge, as in a supercell."}, "notes": ["Each mass is that of one parabolic band with as many electrons and the same conductivity or Seebeck coefficient.", "The values without an axis are for grains of all orientations side by side.", "While one sign of carrier conducts, the coefficient depends on how the relaxation time changes with energy, and not on its length. The second set of values has scattering in proportion to the density of states, which in doped crystals missed measurements by more, nearly always falling short, and sometimes had the wrong sign.", "Doping only moves the Fermi level in the static crystal's bands, which is crude at 10²¹ per cm³. Phonon drag and polarons are left out, and whether the crystal can be so doped or so heated isn't calculated.", "The remaining notes are on the crystal's structure and ground state.", "The gap in r²SCAN is typically 20 to 30% too narrow, by our tests."], "caution": "Some of these results are doubtful; see the notes after them.", "structure": {"cell": {"a": 5.059, "c": 18.432}, "sites": [["Zn", "8b", 0.1374, 0.3457, 0.1991], ["P", "8b", 0.0087, 0.0178, 0.374], ["P", "8b", 0.1808, 0.6967, 0.441]], "relaxed_in": "r²SCAN", "starting_structure": "a measured one from the Crystallography Open Database"}, "values": {"net_doping_per_cm3": [1e+18, 1e+19, 1e+20, 1e+21], "seebeck_coefficient_microvolt_per_K": {"300 K": [-538, -340, -148, -32], "600 K": [-615, -417, -223, -79], "900 K": [-669, -472, -277, -119]}, "seebeck_coefficient_with_scattering_by_density_of_states_microvolt_per_K": {"300 K": [-515, -317, -123, -17], "600 K": [-575, -377, -180, -45], "900 K": [-620, -422, -226, -76]}, "seebeck_coefficient_by_axis_microvolt_per_K": {"a": {"300 K": [-541, -343, -153, -39], "600 K": [-626, -428, -235, -86], "900 K": [-683, -485, -291, -127]}, "c": {"300 K": [-531, -333, -139, null], "600 K": [null, null, null, null], "900 K": [null, null, null, null]}}, "conductivity_over_relaxation_time_1e18_per_ohm_m_s": {"300 K": [0.03, 0.29, 2.9, 20], "600 K": [0.027, 0.27, 2.6, 20], "900 K": [0.024, 0.24, 2.4, 20]}, "conductivity_over_relaxation_time_by_axis_1e18_per_ohm_m_s": {"a": {"300 K": [0.029, 0.29, 2.8, 25], "600 K": [0.028, 0.28, 2.7, 25], "900 K": [0.027, 0.27, 2.6, 25]}, "c": {"300 K": [0.031, 0.31, 3.0, null], "600 K": [null, null, null, null], "900 K": [null, null, null, null]}}, "undoped_seebeck_coefficient_microvolt_per_K": {"900 K": 34}, "undoped_seebeck_coefficient_with_scattering_by_density_of_states_microvolt_per_K": {"900 K": -363}, "undoped_seebeck_coefficient_by_axis_microvolt_per_K": {"a": {"900 K": -203}, "c": {"900 K": 391}}, "undoped_conductivity_over_relaxation_time_1e18_per_ohm_m_s": {"900 K": 0.00048}, "undoped_conductivity_over_relaxation_time_by_axis_1e18_per_ohm_m_s": {"a": {"900 K": 0.00043}, "c": {"900 K": 0.00058}}, "undoped_carriers_of_each_sign_per_cm3": {"900 K": 9800000000000000.0}, "fermi_level_above_the_conduction_band_bottom_eV": {"300 K": [-0.1, -0.04, 0.04, 0.24], "600 K": [-0.25, -0.13, 0.0, 0.23], "900 K": [-0.43, -0.25, -0.06, 0.21]}, "conductivity_mass_in_electron_masses": {"300 K": [0.95, 0.96, 0.97, 1.4], "600 K": [1.0, 1.0, 1.1, 1.4], "900 K": [1.2, 1.2, 1.2, 1.4]}, "seebeck_mass_in_electron_masses": {"300 K": [1.4, 1.4, 1.3, 1.1], "600 K": [1.3, 1.3, 1.3, 1.4], "900 K": [1.3, 1.3, 1.3, 1.5]}, "highest_power_factor_over_relaxation_time_1e10_W_per_m_K2_s": {"300 K": 6.4, "600 K": 15, "900 K": 29}, "doping_at_that_power_factor_per_cm3": {"300 K": 8e+19, "600 K": 2e+20, "900 K": 1e+21}, "seebeck_coefficient_at_that_power_factor_microvolt_per_K": {"300 K": -163, "600 K": -155, "900 K": -119}, "gap_of_these_bands_eV": 1.63}, "ground_state": {"method": "r²SCAN", "program": "dft", "energy_above_hull_meV_per_atom": 0, "magnetic_order": "none"}, "notes_on_the_results": {"notes": ["The bands have a gap of 1.63 eV, against a gap of 1.63 eV without spin–orbit coupling.", "The sums count the calculated bands' states within 1.2 eV of the band edges, with BoltzTraP2's limit on the Fermi function's argument (fd._FD_XMAX) set to 60. For the second set, our script finds the mean squared velocity at each energy in bins of 0.005 meV, on up to eight randomly shifted k-meshes.", "BoltzTraP2 interpolated the bands from 900 k-points that symmetry leaves distinct, and misses further points near the edges by about 1 meV. The crystal's lattice planes lie up to 18.4 Å apart, so each k-point near a band edge was put on a line of 16 across the zone, at right angles to those planes. As a check, the sums were repeated with lines of half as many, and with a Fourier series that is smoother from one line to the next, each time with other random shifts. That changes the given tables of Seebeck coefficients and conductivities by 5% or less, with a coefficient's size taken as at least 86 μV/K and at most 500. Any that it changes by over 5%, or doesn't give, is null, as is an axis's coefficient wherever its conductivity is. So is any mass or power factor that rests on one, or itself changes by over 10%, or whose best doping isn't settled.", "The undoped values hang on the gap, and the coefficient above all on the assumption that electrons and holes have the same relaxation time. At 900 K the two sets disagree even in its sign, so the bands alone don't settle it. At 900 K they hold only for a perfect crystal, since a real one's defects can outnumber so few carriers. At 300 and 600 K so few carriers cross the gap that they aren't given.", "The highest power factor is sought among the dopings of 10¹⁷ to 10²¹ per cm³ that give the coefficient the carriers' own sign, and leave the Fermi level within 0.5 eV of the gap. At 900 K it is still rising at one of those limits."]}, "run_times": {"this_property": ["r²SCAN+SOC single point with band energies, 7 runs (24 atoms, 32 k-points): from 37 s (bands at 20 k-points) to 9.7 min (bands at 192 k-points) on 16 vCPUs, summing to 29 min.", "BoltzTraP2, band interpolation and Boltzmann transport, 3 runs (24 atoms, 42 bands): from 30 s (500 irreducible k-points) to 78 s (900 irreducible k-points) on 4 vCPUs (AMD EPYC), summing to 2.6 min.", "Together these used 7.8 vCPU-hours."]}}